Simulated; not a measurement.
{"formula": "Mg14ZrSn", "space_group": "Amm2", "property": "Mössbauer parameters", "of": {"nucleus": "119Sn"}, "method": {"name": "r²SCAN", "program": "dft", "known_error": "In our tests its isomer shifts missed 27 measured ones by 0.12 mm/s on average, and its splittings were typically a quarter off, and too large for tin(II)."}, "notes": ["The parameters are for atoms at rest. Velocities are for the γ ray of 23.87 keV. The splitting has the sign of eQVzz, for the excited level's tabulated quadrupole moment Q of −132 mb (Stone, IAEA, INDC(NDS)-0833, 2021).", "The isomer shift is against CaSnO₃ or SnO₂, from the density at the nucleus by a straight line that is fitted to the measured shifts of 27 sites. How well it ranks similar crystals hasn't been tested.", "Spin–orbit coupling is left out, which can move the gradients at and beside Sn. In our tests it moved some heavy elements' by next to nothing, and Bi's in Bi₂Se₃ by over half."], "caution": "The crystal's structure or ground state is in some doubt; see the notes after the results.", "structure": {"cell": {"a": 10.335, "b": 6.223, "c": 11.123}, "sites": [["Mg", "2a", 0, 0, 0], ["Mg", "2a", 0, 0, 0.5004], ["Mg", "4c", 0.2488, 0, 0.1612], ["Mg", "4c", 0.2515, 0, 0.6632], ["Mg", "4d", 0, 0.2509, 0.2499], ["Mg", "4e", 0.5, 0.2475, 0.2503], ["Mg", "8f", 0.2489, 0.2455, 0.9131], ["Zr", "2b", 0.5, 0, 1.0013], ["Sn", "2b", 0.5, 0, 0.4982]], "relaxed_in": "r²SCAN", "starting_structure": "a calculated one from the Alexandria database"}, "values": {"sites": {"Sn": {"isomer_shift_mm_per_s": 2.04, "quadrupole_splitting_mm_per_s": 1.51, "Vzz_1e21_V_per_m2": -17.9, "asymmetry": 0.34, "Vzz_axis": "along b (towards a neighbouring Zr)"}}}, "ground_state": {"method": "r²SCAN", "program": "dft", "energy_above_hull_meV_per_atom": 55, "magnetic_order": "none"}, "notes_on_the_results": {"notes": ["By Löwdin's projections, Sn's valence shell holds 1.71 s and 3.92 p electrons, of which the p orbital along the axis of Vzz holds 1.34 electrons, and the two across it 1.29 each on average. These counts move charge from anions to cations, so they compare only between sites with like neighbours, and to about 0.03 electron. In our tests an imbalance of under 0.2 electron followed the gradient poorly. In a few test crystals an s electron was worth about +3.6 mm/s of shift, and a p electron −0.4.", "The remaining notes are on the crystal's structure and ground state.", "Learned potentials relaxed some other structures of this formula and put them higher, and DFT didn't calculate them, so one may still be lower."]}, "run_times": {"this_property": ["r²SCAN single point with electric field gradients, 2 runs (16 atoms): 21 s (256 k-points) and 31 s (480 k-points) on 16 vCPUs (Intel Xeon).", "r²SCAN single point (16 atoms, 648 k-points): 26 s on 16 vCPUs (AMD EPYC).", "Together these used 21 vCPU-minutes."]}}